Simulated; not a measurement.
{"formula": "Ba4NiO6", "space_group": "R-3c", "property": "effective masses", "method": {"name": "r²SCAN+U without spin–orbit coupling or phonons, as the bare bands' conductivity masses, averaged over each edge's carriers at 300 K", "program": "The DFT code and BoltzTraP2 26.3.1", "known_error": "We have no test on bands as narrow as its electrons', whose masses depend strongly on the functional and the U, and whose real carriers often hop as small polarons."}, "notes": ["A carrier's mass is the harmonic mean over directions.", "The distance to the next band is the least at one k-point, among the states within 0.1 eV of the edge.", "The remaining notes are on the crystal's structure and ground state.", "In a compound of low-spin Fe, Co or Ni without moments, the gap in r²SCAN+U can be too wide as well as too narrow."], "caution": "Some of these results are doubtful; see the notes after them.", "values": {"electron_mass_mₑ": 5.1, "electron_masses_by_direction_mₑ": {"in the ab plane": 5.2, "along c": 4.9}, "electron_density_of_states_mass_mₑ": 12, "effective_density_of_conduction_states_at_300_K_per_cm3": 9.9e+20, "conduction_bottom_at": "Γ", "distance_to_the_next_conduction_band_eV": 0.0, "hole_mass_mₑ": 1.7, "hole_masses_by_direction_mₑ": {"in the ab plane": 2.9, "along c": 0.97}, "hole_density_of_states_mass_mₑ": 2.1, "effective_density_of_valence_states_at_300_K_per_cm3": 7.7e+19, "valence_top_at": "Γ", "distance_to_the_next_valence_band_eV": 0.0}, "structure": {"cell": {"a": 10.082, "c": 12.657}, "sites": [["Ba", "6a", 0, 0, 0.25], ["Ba", "18e", 0.3706, 0, 0.25], ["Ni", "6b", 0, 0, 0], ["O", "36f", 0.0187, 0.1688, 0.4105]], "relaxed_in": "r²SCAN+U (U = 2.4 eV on Ni)", "starting_structure": "a guess, made by putting other elements into another crystal's structure, and relaxing or resizing it with learned potentials"}, "ground_state": {"method": "r²SCAN+U", "program": "dft", "energy_above_hull_meV_per_atom": 57, "magnetic_order": "none"}, "notes_on_the_results": {"notes": ["Two bands meet at the conduction bottom.", "The gap of these bands, 1.38 eV, is well under HSE06's with spin–orbit coupling, 2.50, but HSE06 can overstate the gaps of such compounds, so either may be the nearer."]}, "run_times": {"this_property": ["r²SCAN+U single point with band energies, 6 runs (22 atoms, 108 k-points): from 7 s (bands at 31 k-points) to 42 s (bands at 320 k-points) on 16 vCPUs (AMD EPYC), summing to 2.4 min.", "BoltzTraP2, band interpolation and Boltzmann transport (22 atoms, 10 bands, 412 irreducible k-points): 9 s on 4 vCPUs (Intel Xeon).", "Together these used 39 vCPU-minutes."]}}